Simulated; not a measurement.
{"formula": "Li2PbGeS4", "space_group": "I-42m", "property": "relaxed structure and ground state", "method": {"name": "PBE+D3", "program": "dft", "in_general": "The crystal is relaxed with density functional theory in a plane-wave PAW code, using PBE+D3, with spin. That is PBE, a GGA functional, with the D3(BJ) correction for dispersion forces. DFT starts from a learned potential's guess (PET-MAD or PET-OMat) where that lies near the starting structure, and from the starting structure too where the guess goes far. A few collinear magnetic orders are tried wherever a moment survives, and the relaxation keeps the starting symmetry unless such an order lowers it. All this is at 0 K, for perfectly ordered crystals, without zero-point energy, spin–orbit coupling or a Hubbard U.", "caveats": ["Spin–orbit coupling, which is left out, may narrow this gap. In our tests on 186 insulators with lead, pooled over methods from PBE and r²SCAN to hybrids and G₀W₀, it took 0.3 eV off the gap in the median, and up to 1.4."]}, "structure": {"cell": {"a": 6.474, "c": 7.732}, "sites": [["Li", "4d", 0, 0.5, 0.25], ["Pb", "2a", 0, 0, 0], ["Ge", "2b", 0, 0, 0.5], ["S", "8i", 0.1997, 0.1997, 0.3357]], "relaxed_in": "PBE+D3", "starting_structure": "a measured one from the Crystallography Open Database", "before_relaxation": {"space_group": "I-42m", "cell": {"a": 6.522, "c": 7.76}, "sites": [["Li", "4d", 0, 0.5, 0.25], ["Pb", "2a", 0, 0, 0], ["Ge", "2b", 0, 0, 0.5], ["S", "8i", 0.197, 0.197, 0.3376]]}}, "values": {"volume_Å3_per_atom": 20.25, "density_g_per_cm3": 4.32, "formation_energy_eV_per_atom": -0.885, "band_gap_eV": 2.21, "least_direct_gap_eV": 2.31, "magnetic_order": "none"}, "measured": ["Measured at an unlisted temperature: a = 6.522 Å and c = 7.760 Å (Aitken et al., Chemistry of Materials, 2001; COD 4002652). The relaxed volume is 1.8% smaller. In the measured cell, the relaxed fractional coordinates put every atom within 0.03 Å of its measured place."], "notes_on_the_results": {"notes": ["Relaxed Li₂PbGeS₄: space group I-42m, 8 atoms in the primitive cell, 20.25 Å³ per atom, 4.32 g/cm³", "Neighbours: Li has 4 S at 2.43 Å [LiS₄, with angles of 94 and 148°]. Pb has 8 S (4 at 3.03 and 4 at 3.17 Å) [PbS₈ triangular dodecahedron]. Ge has 4 S at 2.23 Å [GeS₄ tetrahedron]. S has 1 Ge at 2.23 Å, 2 Li at 2.43 Å and 2 Pb at 3.03 and 3.17 Å. The shortest Li–Pb distance is 3.77 Å, Li–Ge 3.77 Å, Li–Li 3.87 Å and Pb–Ge 3.87 Å.", "Formation energy: −0.885 eV per atom, from bcc Li (space group Im-3m), fcc Pb (space group Fm-3m), Ge (space group Fd-3m) and orthorhombic S₈ (space group Fddd).", "Magnetism: no moments survive from a start with parallel spins.", "Band gap (PBE+D3): 2.21 eV, indirect, from the zone-boundary point k = (0.5, 0, 0.5) to a point near k = (0.29, 0.29, 0.57). The least direct gap is 2.31 eV, at a point near k = (0.7, 0, 0.17). Spin–orbit coupling, which is left out, may narrow this gap. In our tests on 186 insulators with lead, pooled over methods from PBE and r²SCAN to hybrids and G₀W₀, it took 0.3 eV off the gap in the median, and up to 1.4. Here k is in the reciprocal axes of the conventional cell."]}, "run_times": {"this_calculation": ["The learned potential PET-MAD, first guess at the structure, which DFT may not use (8 atoms): 10 s on 4 vCPUs (Intel Xeon).", "PBE+D3 single point (8 atoms, 75 k-points, spin-polarised): 9 s on 4 vCPUs (Intel Xeon).", "PBE+D3 relaxation, 2 runs (8 atoms): 22 s (75 k-points, 6 steps) and 30 s (256 k-points, 4 steps) on 4 vCPUs (Intel Xeon).", "PBE+D3 single point with band energies, 4 runs (8 atoms, 75 k-points): from 4 s (bands at 34 k-points) to 12 s (bands at 60 k-points) on 4 vCPUs, summing to 25 s.", "s-dftd3, D3 dispersion energies at several volumes (8 atoms): 1 s on 4 vCPUs (AMD EPYC).", "Together these used 6.5 vCPU-minutes."]}}